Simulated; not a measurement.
{"formula": "ZnMoO4", "space_group": "P2/c", "property": "shifts of the vibrations at Γ with pressure", "method": {"name": "harmonic modes at Γ, from force constants by perturbation theory in r²SCAN, in cells with 2% less and more volume, with the shape and atoms relaxed", "program": "The DFT code, with our own scripts for the modes and their slopes", "known_error": "In our tests on 14 insulators without moments, half of 62 measured slopes, all under 10 cm⁻¹ per GPa, were met within 0.4, and nine in ten within 1.1."}, "notes": ["A Grüneisen parameter is −d ln ν/d ln V, and a slope is that times the frequency over the bulk modulus, both at zero pressure and 0 K.", "In our tests, two codes' Grüneisen parameters differed by up to 0.15 for lines above 170 cm⁻¹, and mostly by up to 0.4 for those from 90 to 150, and none under 90 was compared. For a line near 90 cm⁻¹ that pressure softens fast, they were −5.9 and −4.4.", "Polar modes are taken at their transverse frequencies.", "The cell's angles change too, so the axes' changes needn't add up to the volume's.", "The remaining notes are on the crystal's structure and ground state.", "The gap in r²SCAN is typically 20 to 30% too narrow, by our tests."], "structure": {"cell": {"a": 4.677, "b": 5.742, "c": 4.869, "beta": 90.12}, "sites": [["Zn", "2e", 0, 0.1873, 0.25], ["Mo", "2f", 0.5, 0.6898, 0.25], ["O", "4g", 0.2444, 0.1233, 0.5942], ["O", "4g", 0.2825, 0.3945, 0.0598]], "relaxed_in": "r²SCAN", "starting_structure": "a calculated one from the Materials Project"}, "values": {"highest_mode_slope_cm-1_per_GPa": 3.5, "highest_mode_gruneisen_parameter": 0.58, "least_gruneisen_parameter_of_modes_from_50_cm-1": 0.12, "modes": [{"frequency_cm-1": 91, "symmetry": "Bg", "allowed_in": "Raman", "gruneisen_parameter": 5.5, "slope_cm-1_per_GPa": 3.5, "kinetic_energy_and_motion": "Mo 58%, Zn 30%"}, {"frequency_cm-1": 128, "symmetry": "Ag", "allowed_in": "Raman", "gruneisen_parameter": 3.1, "slope_cm-1_per_GPa": 2.8, "kinetic_energy_and_motion": "Zn 83%"}, {"frequency_cm-1": 130, "symmetry": "Bu", "allowed_in": "infrared", "gruneisen_parameter": 2.8, "slope_cm-1_per_GPa": 2.5, "kinetic_energy_and_motion": "O 48%, Zn 42%"}, {"frequency_cm-1": 149, "symmetry": "Bg", "allowed_in": "Raman", "gruneisen_parameter": 2.7, "slope_cm-1_per_GPa": 2.8, "kinetic_energy_and_motion": "Zn 82%"}, {"frequency_cm-1": 158, "symmetry": "Au", "allowed_in": "infrared", "gruneisen_parameter": 4.7, "slope_cm-1_per_GPa": 5.1, "kinetic_energy_and_motion": "Zn 70%, Mo 18%"}, {"frequency_cm-1": 178, "symmetry": "Bg", "allowed_in": "Raman", "gruneisen_parameter": 0.57, "slope_cm-1_per_GPa": 0.7, "kinetic_energy_and_motion": "Zn 64%, Mo 23%"}, {"frequency_cm-1": 186, "symmetry": "Bu", "allowed_in": "infrared", "gruneisen_parameter": 1.58, "slope_cm-1_per_GPa": 2.0, "kinetic_energy_and_motion": "Zn 61%, O 32%"}, {"frequency_cm-1": 197, "symmetry": "Bg", "allowed_in": "Raman", "gruneisen_parameter": 0.65, "slope_cm-1_per_GPa": 0.9, "kinetic_energy_and_motion": "O 80%, Mo 19%"}, {"frequency_cm-1": 217, "symmetry": "Ag", "allowed_in": "Raman", "gruneisen_parameter": 2.48, "slope_cm-1_per_GPa": 3.7, "kinetic_energy_and_motion": "Mo 60%, O 26%"}, {"frequency_cm-1": 245, "symmetry": "Bu", "allowed_in": "infrared", "gruneisen_parameter": 0.36, "slope_cm-1_per_GPa": 0.6, "kinetic_energy_and_motion": "O 64%, Mo 30%"}, {"frequency_cm-1": 266, "symmetry": "Bu", "allowed_in": "infrared", "gruneisen_parameter": 0.12, "slope_cm-1_per_GPa": 0.2, "kinetic_energy_and_motion": "O 84%"}, {"frequency_cm-1": 266, "symmetry": "Ag", "allowed_in": "Raman", "gruneisen_parameter": 1.13, "slope_cm-1_per_GPa": 2.1, "kinetic_energy_and_motion": "O 93%"}, {"frequency_cm-1": 294, "symmetry": "Bu", "allowed_in": "infrared", "gruneisen_parameter": 0.35, "slope_cm-1_per_GPa": 0.7, "kinetic_energy_and_motion": "O 58%, Mo 23%, Zn 19%"}, {"frequency_cm-1": 307, "symmetry": "Au", "allowed_in": "infrared", "gruneisen_parameter": 0.69, "slope_cm-1_per_GPa": 1.5, "kinetic_energy_and_motion": "O 98%"}, {"frequency_cm-1": 312, "symmetry": "Bg", "allowed_in": "Raman", "gruneisen_parameter": 0.71, "slope_cm-1_per_GPa": 1.5, "kinetic_energy_and_motion": "O 89%"}, {"frequency_cm-1": 314, "symmetry": "Bg", "allowed_in": "Raman", "gruneisen_parameter": 0.83, "slope_cm-1_per_GPa": 1.8, "kinetic_energy_and_motion": "O 50%, Mo 37%"}, {"frequency_cm-1": 339, "symmetry": "Ag", "allowed_in": "Raman", "gruneisen_parameter": 0.24, "slope_cm-1_per_GPa": 0.6, "kinetic_energy_and_motion": "O 96%"}, {"frequency_cm-1": 352, "symmetry": "Au", "allowed_in": "infrared", "gruneisen_parameter": 0.18, "slope_cm-1_per_GPa": 0.4, "kinetic_energy_and_motion": "O 80%, Mo 20%"}, {"frequency_cm-1": 367, "symmetry": "Bg", "allowed_in": "Raman", "gruneisen_parameter": 1.18, "slope_cm-1_per_GPa": 3.0, "kinetic_energy_and_motion": "O 76%, Mo 21%"}, {"frequency_cm-1": 398, "symmetry": "Ag", "allowed_in": "Raman", "gruneisen_parameter": 0.66, "slope_cm-1_per_GPa": 1.8, "kinetic_energy_and_motion": "O 96%"}, {"frequency_cm-1": 415, "symmetry": "Au", "allowed_in": "infrared", "gruneisen_parameter": 1.13, "slope_cm-1_per_GPa": 3.2, "kinetic_energy_and_motion": "O 99%"}, {"frequency_cm-1": 441, "symmetry": "Bu", "allowed_in": "infrared", "gruneisen_parameter": 1.67, "slope_cm-1_per_GPa": 5.1, "kinetic_energy_and_motion": "O 97%"}, {"frequency_cm-1": 494, "symmetry": "Bg", "allowed_in": "Raman", "gruneisen_parameter": 1.08, "slope_cm-1_per_GPa": 3.7, "kinetic_energy_and_motion": "O 94%"}, {"frequency_cm-1": 501, "symmetry": "Au", "allowed_in": "infrared", "gruneisen_parameter": 1.39, "slope_cm-1_per_GPa": 4.8, "kinetic_energy_and_motion": "O 94%"}, {"frequency_cm-1": 522, "symmetry": "Ag", "allowed_in": "Raman", "gruneisen_parameter": 1.07, "slope_cm-1_per_GPa": 3.9, "kinetic_energy_and_motion": "O 99%"}, {"frequency_cm-1": 556, "symmetry": "Bu", "allowed_in": "infrared", "gruneisen_parameter": 0.64, "slope_cm-1_per_GPa": 2.5, "kinetic_energy_and_motion": "O 82%, Mo 18%; stretches Mo–O"}, {"frequency_cm-1": 644, "symmetry": "Au", "allowed_in": "infrared", "gruneisen_parameter": 0.79, "slope_cm-1_per_GPa": 3.5, "kinetic_energy_and_motion": "O 90%; stretches Mo–O"}, {"frequency_cm-1": 652, "symmetry": "Bg", "allowed_in": "Raman", "gruneisen_parameter": 0.9, "slope_cm-1_per_GPa": 4.1, "kinetic_energy_and_motion": "O 95%; stretches Mo–O"}, {"frequency_cm-1": 702, "symmetry": "Ag", "allowed_in": "Raman", "gruneisen_parameter": 0.66, "slope_cm-1_per_GPa": 3.2, "kinetic_energy_and_motion": "O 93%; stretches Mo–O"}, {"frequency_cm-1": 757, "symmetry": "Bu", "allowed_in": "infrared", "gruneisen_parameter": 0.51, "slope_cm-1_per_GPa": 2.7, "kinetic_energy_and_motion": "O 78%, Mo 21%; stretches Mo–O"}, {"frequency_cm-1": 778, "symmetry": "Bg", "allowed_in": "Raman", "gruneisen_parameter": 0.7, "slope_cm-1_per_GPa": 3.8, "kinetic_energy_and_motion": "O 82%, Mo 17%; stretches Mo–O"}, {"frequency_cm-1": 828, "symmetry": "Au", "allowed_in": "infrared", "gruneisen_parameter": 0.49, "slope_cm-1_per_GPa": 2.8, "kinetic_energy_and_motion": "O 99%; stretches Mo–O"}, {"frequency_cm-1": 879, "symmetry": "Ag", "allowed_in": "Raman", "gruneisen_parameter": 0.58, "slope_cm-1_per_GPa": 3.5, "kinetic_energy_and_motion": "O 93%; stretches Mo–O"}], "bulk_modulus_GPa": 145, "percent_change_of_axes_for_1_percent_of_volume": {"a": 0.32, "b": 0.5, "c": 0.18}}, "ground_state": {"method": "r²SCAN", "program": "dft", "energy_above_hull_meV_per_atom": 0, "magnetic_order": "none"}, "notes_on_the_results": {"notes": ["A separate calculation of its harmonic spectrum, by frozen waves, found no imaginary mode at its own wavevectors."]}, "run_times": {"this_property": ["r²SCAN relaxation in a fixed cell, 9 runs (12 atoms, 300 k-points): from 12 s (2 steps) to 22 s (6 steps) on 16 vCPUs (AMD EPYC), summing to 2.5 min.", "r²SCAN DFPT Γ-point phonons with their ground state, 3 runs (12 atoms, 108 k-points): 21 to 27 s each on 16 vCPUs (AMD EPYC), summing to 70 s.", "Together these used 58 vCPU-minutes."]}}